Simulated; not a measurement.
{"formula": "Lu2WO6", "space_group": "P2/c", "property": "Seebeck coefficient against doping and temperature", "of": {"carriers": "electrons"}, "method": {"name": "Boltzmann equation at a constant relaxation time, on r²SCAN's bands with spin–orbit coupling", "program": "The DFT code and BoltzTraP2 26.3.1", "known_error": "In our only tests with gaps over 1 eV in r²SCAN, on three oxides and TiCoSb, whose gaps reach 2.2 eV, it fell short of all 14 measured coefficients, typically by a third. Our checks add no k-points between the lines that a note describes, so a value can occasionally be off by several times what they show, above all where many bands cross near an edge, as in a supercell."}, "notes": ["Each mass is that of one parabolic band with as many electrons and the same conductivity or Seebeck coefficient.", "The values without an axis are for grains of all orientations side by side. In so low a symmetry the axes are the conductivity's principal ones, which are found anew at each doping and temperature.", "While one sign of carrier conducts, the coefficient depends on how the relaxation time changes with energy, and not on its length. The second set of values has scattering in proportion to the density of states, which in doped crystals missed measurements by more, nearly always falling short, and sometimes had the wrong sign.", "Doping only moves the Fermi level in the static crystal's bands, which is crude at 10²¹ per cm³. Phonon drag and polarons are left out, and whether the crystal can be so doped or so heated isn't calculated.", "The remaining notes are on the crystal's structure and ground state.", "In a wide-gap oxide of Ti, V, Nb, Ta, Mo or W, the gap in r²SCAN is typically 0 to 15% below the measured edge of absorption, by our tests.", "With spin–orbit coupling a gap in r²SCAN is usually too narrow, so it needn't be nearer the real one than the gap without."], "caution": "Some of these results are doubtful; see the notes after them.", "values": {"net_doping_per_cm3": [1e+18, 1e+19, 1e+20, 1e+21], "seebeck_coefficient_microvolt_per_K": {"300 K": [-714, -515, -319, -135], "600 K": [-786, -588, -390, -195], "900 K": [-816, -618, -420, -221]}, "seebeck_coefficient_with_scattering_by_density_of_states_microvolt_per_K": {"300 K": [-661, -463, -267, -92], "600 K": [-750, -552, -354, -163], "900 K": [-793, -595, -397, -201]}, "seebeck_coefficient_by_axis_microvolt_per_K": {"best conducting": {"300 K": [-707, -508, -312, -139], "600 K": [-796, -597, -400, -206], "900 K": [-824, -626, -428, -229]}, "second": {"300 K": [-700, -502, -305, -115], "600 K": [-770, -572, -374, -179], "900 K": [-809, -611, -413, -216]}, "third": {"300 K": [-755, -557, -358, -154], "600 K": [-789, -591, -392, -190], "900 K": [-807, -609, -410, -208]}}, "conductivity_over_relaxation_time_1e18_per_ohm_m_s": {"300 K": [0.0049, 0.049, 0.47, 3.9], "600 K": [0.0031, 0.031, 0.3, 2.7], "900 K": [0.0022, 0.022, 0.22, 2.0]}, "conductivity_over_relaxation_time_by_axis_1e18_per_ohm_m_s": {"best conducting": {"300 K": [0.0067, 0.067, 0.65, 5.1], "600 K": [0.0043, 0.043, 0.43, 3.9], "900 K": [0.0033, 0.033, 0.33, 3.1]}, "second": {"300 K": [0.0051, 0.051, 0.49, 3.7], "600 K": [0.0028, 0.028, 0.27, 2.3], "900 K": [0.0019, 0.019, 0.19, 1.7]}, "third": {"300 K": [0.0028, 0.028, 0.28, 2.8], "600 K": [0.0021, 0.021, 0.21, 1.9], "900 K": [0.0015, 0.015, 0.15, 1.4]}}, "fermi_level_above_the_conduction_band_bottom_eV": {"300 K": [-0.16, -0.1, -0.04, 0.03], "600 K": [-0.38, -0.26, -0.14, -0.01], "900 K": [-0.61, -0.44, -0.26, -0.07]}, "conductivity_mass_in_electron_masses": {"300 K": [5.8, 5.8, 5.9, 7.3], "600 K": [9.2, 9.2, 9.3, 10], "900 K": [13, 13, 13, 14]}, "seebeck_mass_in_electron_masses": {"300 K": [5.5, 5.5, 5.5, 5.3], "600 K": [4.8, 4.8, 4.8, 4.6], "900 K": [4.1, 4.1, 4.0, 3.8]}, "highest_power_factor_over_relaxation_time_1e10_W_per_m_K2_s": {"300 K": 7.5, "600 K": 10, "900 K": 9.9}, "doping_at_that_power_factor_per_cm3": {"300 K": 6e+20, "600 K": 1e+21, "900 K": 1e+21}, "seebeck_coefficient_at_that_power_factor_microvolt_per_K": {"300 K": -178, "600 K": -195, "900 K": -221}, "gap_of_these_bands_eV": 3.37}, "structure": {"cell": {"a": 7.536, "b": 5.258, "c": 11.195, "beta": 104.74}, "sites": [["Lu", "2e", 0, 0.1833, 0.25], ["Lu", "2f", 0.5, 0.2395, 0.25], ["Lu", "4g", 0.2963, 0.3167, 0.9213], ["W", "4g", 0.2213, 0.2438, 0.6132], ["O", "4g", 0.012, 0.142, 0.8863], ["O", "4g", 0.1326, 0.3466, 0.4499], ["O", "4g", 0.2105, 0.4827, 0.2291], ["O", "4g", 0.2894, 0.036, 0.7744], ["O", "4g", 0.3476, 0.0332, 0.0696], ["O", "4g", 0.4396, 0.4588, 0.604]], "relaxed_in": "r²SCAN", "starting_structure": "a measured one from the Crystallography Open Database"}, "ground_state": {"method": "r²SCAN", "program": "dft", "energy_above_hull_meV_per_atom": 0, "magnetic_order": "none"}, "notes_on_the_results": {"notes": ["The electrons are so heavy that they may hop rather than move in bands, which the calculation assumes.", "The bands have a gap of 3.37 eV, against a gap of 3.54 eV without spin–orbit coupling.", "Within 0.3 eV of their bottom, the conduction bands have minima at Γ (one valley), at the zone-boundary point k = (0.5, 0, 0) (one valley, 0.02 eV higher), at Γ (one valley, 0.07 eV higher), at the zone-boundary point k = (0, 0.5, 0) (one valley, 0.08 eV higher) and further off at other points. Here k is in the reciprocal axes of the conventional cell. Valleys with a barrier of under 15 meV between them count as one. Where two bands cross, the interpolation can make the crossing look like a valley.", "The sums count the calculated bands' states within 1.2 eV of the band edges, with BoltzTraP2's limit on the Fermi function's argument (fd._FD_XMAX) set to 60. For the second set, our script finds the mean squared velocity at each energy in bins of 0.005 meV, on up to eight randomly shifted k-meshes.", "BoltzTraP2 interpolated the bands from 234 k-points that symmetry leaves distinct, and misses further points near the edges by about 1 meV. The crystal's lattice planes lie up to 10.8 Å apart, so each k-point near a band edge was put on a line of 12 across the zone, at right angles to those planes. As a check, the sums were repeated with lines of half as many, and with a Fourier series that is smoother from one line to the next, each time with other random shifts. That changes the given tables of Seebeck coefficients and conductivities by 2% or less, with a coefficient's size taken as at least 86 μV/K and at most 500.", "The highest power factor is sought among the dopings of 10¹⁷ to 10²¹ per cm³ that give the coefficient the carriers' own sign, and leave the Fermi level within 0.5 eV of the gap. At 600 and 900 K it is still rising at one of those limits.", "The remaining notes are on the crystal's structure and ground state.", "Learned potentials relaxed some other structures of this formula and put them higher, and DFT didn't calculate them, so one may still be lower.", "The ground state's band edges weren't searched for again with spin–orbit coupling, so its gap with that may be too wide."]}, "run_times": {"this_property": ["r²SCAN+SOC single point with band energies, 2 runs (36 atoms, 24 k-points): 58 s (bands at 33 k-points) and 91 s (bands at 59 k-points) on 16 vCPUs (AMD EPYC).", "r²SCAN+SOC single point with band energies, 2 runs (36 atoms, 24 k-points, bands at 88 k-points): 2.8 to 3.0 min each on 16 vCPUs (Intel Xeon).", "BoltzTraP2, band interpolation and Boltzmann transport, 3 runs (36 atoms, 56 bands): from 63 s to 99 s (both of those: 234 irreducible k-points) on 4 vCPUs (Intel Xeon), summing to 3.8 min.", "BoltzTraP2, band interpolation and search for valleys (36 atoms, 56 bands, 64 irreducible k-points): 2 s on 4 vCPUs (AMD EPYC).", "Together these used 2.5 vCPU-hours."]}}